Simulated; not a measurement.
{"formula": "FePS3", "space_group": "C2/m", "property": "the optical frequencies, with the atoms that move in each", "method": {"name": "lattice dynamics at Γ, starting from the crystal as relaxed in vdW-DF2", "program": "VASP 6.6.1", "run_in": "vdW-DF2", "as_run": ["VASP calculated the vibrations at Γ from displacements in vdW-DF2, for the relaxed crystal, in its magnetic order."], "in_general": "The harmonic frequencies at the zone centre of the primitive cell are calculated in the ground state's own method and magnetic order, for a metal or an insulator. They leave out the longitudinal shift, anharmonicity and the rest of the zone, so they can't show that a crystal is stable. Against 15 or more crystals' measurements, r²SCAN's and HSE06's highest frequency was typically 2 or 3% off, more if soft. Our DFT code gives the force constants, or VASP the forces on displaced atoms, from which our own scripts take them. The scripts impose the crystal's symmetry and the acoustic sum rule, and find the modes.", "caveats": ["An imaginary frequency means that in vdW-DF2 the crystal would distort along that vibration.", "The ground state's runs didn't search the filling of the open d or f shell, so a state of lower energy, perhaps with a gap, may have been missed."]}, "notes": ["VASP calculated the vibrations at Γ from displacements in vdW-DF2, for the relaxed crystal, in its magnetic order."], "caution": "Some of these results are doubtful; see the notes after them.", "values": {"lowest_optical_vibration_at_Γ_in_cm⁻¹": -163, "highest_vibration_at_Γ_without_the_longitudinal_shift_in_cm⁻¹": 501}, "structure": {"cell": {"a": 6.08, "b": 10.654, "c": 6.939, "beta": 107.13}, "sites": [["Fe", "4g", 0, 0.1749, 0], ["P", "4i", 0.4458, 0, 0.8305], ["S", "4i", 0.2445, 0, 0.2388], ["S", "8j", 0.2456, 0.3355, 0.244]], "relaxed_in": "vdW-DF2", "starting_structure": "a measured one from the Crystallography Open Database"}, "notes_on_the_results": {"notes": ["Optical vibrations at Γ in cm⁻¹, each with the element that has the largest share of its kinetic energy: 163i (60% Fe), 28i (83% Fe), 79 (87% Fe), 101 (60% S), 127 (78% S), 127 (66% Fe), 128 (54% Fe), 145 (67% Fe), 162 (77% S), 163 (97% S), 176 (86% S), 189 (98% S), 205 (95% S), 205 (92% S), 216 (78% S), 221 (97% S), 226 (87% S), 236 (71% S), 253 (78% S), 259 (81% S), 325 (83% S), 383 (73% S), 482 (65% P), 487 (66% P), 491 (61% P), 494 (61% P), 501 (79% P).", "An imaginary frequency means that in vdW-DF2 the crystal would distort along that vibration. Moving the atoms along the vibration at 163i cm⁻¹ would lower the space group to Cm.", "By site, the lowest vibration's kinetic energy is 60% Fe, 26% S2 and 13% S1.", "With an imaginary vibration, no element's frequency in step with its copies is given, nor the root mean square of all."]}, "run_times": {"this_calculation": ["VASP, vdW-DF2 forces in one displaced cell for Γ phonons, 18 runs (20 atoms, 224 k-points, spin-polarised): 24 to 84 min each on 16 vCPUs, summing to 17 h."]}}